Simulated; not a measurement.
{"formula": "ZrNb3Sn2C2", "space_group": "P3m1", "property": "Bader charges", "method": {"name": "r²SCAN, with Bader's analysis of the density", "program": "our DFT code", "known_error": "In our tests on over 100 crystals, our DFT code's and VASP's mean charges of an element differed by 0.01 e in the median, and by about 0.3 e at most, in perchlorates, where our DFT code's match a calculation with all the electrons."}, "notes": ["Sites are numbered by element in the order of the structure's list, and are given only where an element's atoms differ by 0.05 e or more.", "A Bader charge is not an oxidation state: in a salt it's usually smaller, and in an alloy it also counts how the atoms share the space.", "Our own script averages the atoms' charges, and gives any maximum of the density on a bond between two like atoms of a non-metal or metalloid to those atoms.", "Electrons between the atoms, as in an electride, count as an atom's unless the density has a maximum there.", "The values leave out spin–orbit coupling."], "structure": {"cell": {"a": 3.275, "c": 14.086}, "sites": [["Zr", "1a", 0, 0, 0], ["Nb", "1a", 0, 0, 0.3373], ["Nb", "1b", "1/3", "2/3", 0.4986], ["Nb", "1b", "1/3", "2/3", 0.8256], ["Sn", "1a", 0, 0, 0.6623], ["Sn", "1b", "1/3", "2/3", 0.1737], ["C", "1c", "2/3", "1/3", 0.4179], ["C", "1c", "2/3", "1/3", 0.9082]], "relaxed_in": "r²SCAN", "starting_structure": "a calculated one from the Open Quantum Materials Database"}, "values": {"mean_charges_e": {"Zr": 1.55, "Nb": 1.28, "Sn": -0.74, "C": -1.95}, "charges_of_unlike_sites_e": {"Sn1": -0.68, "Sn2": -0.81, "C1": -1.89, "C2": -2.01}, "mean_basin_volumes_Å3": {"Zr": 13.9, "Nb": 14.0, "Sn": 25.1, "C": 12.3}}, "ground_state": {"method": "r²SCAN", "program": "our DFT code", "energy_above_hull_meV_per_atom": 8, "magnetic_order": "none"}, "run_times": {"this_property": ["Our DFT code, r²SCAN single point with Bader charges (8 atoms, 900 k-points): 35 s on 4 vCPUs (AMD EPYC)."]}}